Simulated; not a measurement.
{"formula": "BaLaCuTeSe2", "space_group": "Pnma", "property": "relaxed structure and formation energy", "method": {"name": "r²SCAN+rVV10", "program": "dft"}, "notes": ["A learned potential took the relaxation's first steps, and DFT finished it. No distortion of lower symmetry was looked for, except any that an order of spins or orbitals brings, so the crystal may be unstable against one.", "The values with spin–orbit coupling rest on a further run, with no atom moved. All the others leave it out.", "The hull is built from a list of measured and predicted phases of these elements, in the same method. Most of those were relaxed by a learned potential and then loosely by DFT, which in a few left the potential's cell as it was.", "In our tests the cohesive energies of 22 transition metals missed by 0.4 eV per atom on average, and a compound carries its elements' errors in proportion.", "A label such as Se1 counts that element's sites, in the structure's order.", "Our list of phases has no other structure of this formula, so none was compared.", "r²SCAN+rVV10 puts Cu's and Ag's filled d levels too high, so such a compound's gap is typically 0.6 to 1.1 eV too narrow, and can close."], "structure": {"cell": {"a": 12.008, "b": 4.499, "c": 12.391}, "sites": [["Ba", "4c", 0.2023, 0.25, 0.0086], ["La", "4c", 0.0127, 0.25, 0.6795], ["Cu", "4c", 0.2478, 0.25, 0.2925], ["Te", "4c", 0.452, 0.25, 0.3604], ["Se", "4c", 0.1058, 0.25, 0.4394], ["Se", "4c", 0.2746, 0.25, 0.7054]], "relaxed_in": "r²SCAN+rVV10", "before_relaxation": {"source": "a calculated one from the Open Quantum Materials Database", "space_group": "Pnma", "cell": {"a": 12.076, "b": 4.537, "c": 12.52}, "sites": [["Ba", "4c", 0.2011, 0.25, 0.0062], ["La", "4c", 0.0124, 0.25, 0.6786], ["Cu", "4c", 0.2471, 0.25, 0.2912], ["Te", "4c", 0.4528, 0.25, 0.3578], ["Se", "4c", 0.1046, 0.25, 0.4393], ["Se", "4c", 0.275, 0.25, 0.704]]}}, "values": {"formation_energy_eV_per_atom": -1.737, "energy_above_hull_meV_per_atom": 26, "cohesive_energy_eV_per_atom": 4.82, "band_gap_eV": 1.03, "gap_is_direct": true, "least_direct_gap_eV": 1.03, "density_g_per_cm3": 6.2, "volume_Å3_per_atom": 27.89, "magnetic_order": "none", "formation_energy_with_spin_orbit_eV_per_atom": -1.734, "band_gap_with_spin_orbit_eV": 0.94, "least_direct_gap_with_spin_orbit_eV": 0.94, "dimensions_of_bonding": 3, "is_polar": false, "nearest_neighbours_Å": {"Cu–Se": 2.49, "Cu–Te": 2.59, "La–Se": 3.04, "Ba–Se": 3.33}, "neighbours": {"Ba": "5 Se (4 at 3.33 and 1 at 3.86 Å), 3 Te (1 at 3.42 and 2 at 3.44 Å) and 3 Cu (2 at 3.55 and 1 at 3.56 Å)", "La": "5 Se at 3.04 to 3.20 Å and 2 Te at 3.20 Å", "Cu": "3 Se (1 at 2.49 and 2 at 2.51 Å) and 1 Te at 2.59 Å [CuSe₃Te tetrahedron, angles 104 to 127°]", "Te": "1 Cu at 2.59 Å, 2 La at 3.20 Å and 3 Ba (1 at 3.42 and 2 at 3.44 Å)", "Se1": "1 Cu at 2.49 Å, 3 La (2 at 3.04 and 1 at 3.18 Å) and 2 Ba at 3.33 Å", "Se2": "2 Cu at 2.51 Å (127° apart), 2 La at 3.16 and 3.20 Å and 3 Ba (2 at 3.33 and 1 at 3.86 Å)"}, "shortest_distances_of_other_pairs_Å": {"La–Cu": 3.87}, "lowest_mixture_of_other_formulas": [{"formula": "BaLaCuSe3", "space_group": "Pnma", "share_of_atoms": 0.5, "formation_energy_eV_per_atom": -1.876, "structure_is_from": "the Materials Project"}, {"formula": "LaCuTeSe", "space_group": "P2_1/c", "share_of_atoms": 0.333, "formation_energy_eV_per_atom": -1.419, "structure_is_from": "OQMD"}, {"formula": "BaTe", "space_group": "Fm-3m", "share_of_atoms": 0.167, "formation_energy_eV_per_atom": -2.114, "structure_is_from": "the Materials Project"}], "energy_above_that_mixture_meV_per_atom": 26}, "notes_on_the_results": {"notes": ["Through its 3 Te and 5 Se, Ba shares faces with 2 Ba, 2 La and 2 Cu, edges with 2 Ba, 4 La and 1 Cu, and corners with 4 Ba, 4 La and 3 Cu. Through its 2 Te and 5 Se, La shares faces with 2 Ba, edges with 4 Ba, 4 La and 4 Cu, and corners with 4 Ba, 2 La and 1 Cu. Through its 1 Te and 3 Se, Cu shares faces with 2 Ba, edges with 1 Ba and 4 La, and corners with 3 Ba, 1 La and 2 Cu (Cu–Se–Cu 127°).", "The formation energy is relative to bcc Ba, double hcp La, fcc Cu, trigonal Te and trigonal Se.", "No moments survive from a start with parallel spins.", "The band gap is direct, at Γ."], "on_the_method": {"known_error": "On compounds with a large volume per atom in our tests, it missed measured formation enthalpies by 0.06 eV per atom and volumes by 1.7% on average. Its competing phases and elements may have used any of our builds. Put on one zero, their energies agreed within 0.13 meV per atom in nine of ten, but about one magnetic run in fifty ended in another state."}}, "run_times": {"relaxation_and_ground_state": ["The learned potential PET-MAD, first guess at the structure, which DFT may not use (24 atoms): 14 s on 4 vCPUs (AMD EPYC).", "r²SCAN+rVV10 single point, 2 runs (24 atoms, 12 k-points): 34 s and 53 s (spin-polarised) on 4 vCPUs (Intel Xeon).", "r²SCAN+rVV10 single point (24 atoms, 81 k-points): 10 s on 16 vCPUs (AMD EPYC).", "r²SCAN+rVV10 relaxation (24 atoms, 12 k-points, 7 steps): 56 s on 16 vCPUs (Intel Xeon).", "r²SCAN+rVV10 single point with band energies, 2 runs (24 atoms, 20 k-points): 19 s (bands at 4 k-points) and 45 s (bands at 45 k-points) on 16 vCPUs (Intel Xeon).", "r²SCAN+rVV10+SOC single point with band energies (24 atoms, 12 k-points, bands at 10 k-points): 26 s on 16 vCPUs (AMD EPYC).", "Together these used 48 vCPU-minutes."]}}